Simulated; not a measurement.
{"formula": "Ti3Cu2Zn3", "space_group": "Immm", "property": "electric field gradients and quadrupole couplings", "method": {"name": "r²SCAN", "program": "dft", "known_error": "In our tests on 74 crystals, none a known magnet or with a U, 83 quadrupole couplings lay typically 10% from the measured ones, but small ones can be far off, and in four salts with nearly degenerate d orbitals Fe's Mössbauer splittings were mostly 1.6 to 3 times too large."}, "notes": ["The gradients are for atoms at rest. Vzz is the tensor's principal value of largest size. A coupling is the size of eQVzz/h, for the isotope's tabulated quadrupole moment Q (Stone, IAEA, INDC(NDS)-0833, 2021). A site's number counts its element's sites in the structure's order.", "The gradients are those of the magnetic state, whose order, uneven filling of the orbitals or slight distortion can give a site a gradient or an asymmetry that the structure's symmetry forbids. Where it makes a site's atoms differ, the largest is given. An NQR line leaves out the hyperfine field of that order, which would split it.", "The remaining notes are on the crystal's structure and ground state.", "r²SCAN can give a metal moments that are too large, or that the real one lacks, and can choose the wrong order."], "values": {"sites": {"Ti1": {"Vzz_1e21_V_per_m2": 2.68, "asymmetry": 0.03, "isotope": "49Ti", "quadrupole_coupling_size_MHz": 16.0, "highest_NQR_line_MHz": 3.43}, "Ti2": {"Vzz_1e21_V_per_m2": -1.37, "asymmetry": 0.16, "isotope": "49Ti", "quadrupole_coupling_size_MHz": 8.15, "highest_NQR_line_MHz": 1.74}, "Cu": {"Vzz_1e21_V_per_m2": 0.75, "asymmetry": 0.65, "Vzz_axis": "along b", "isotope": "63Cu", "quadrupole_coupling_size_MHz": 3.97, "highest_NQR_line_MHz": 2.12}, "Zn1": {"Vzz_1e21_V_per_m2": -5.05, "asymmetry": 0.25, "isotope": "67Zn", "quadrupole_coupling_size_MHz": 14.9, "highest_NQR_line_MHz": 4.41}, "Zn2": {"Vzz_1e21_V_per_m2": -2.81, "asymmetry": 0.64, "isotope": "67Zn", "quadrupole_coupling_size_MHz": 8.3, "highest_NQR_line_MHz": 2.33}}}, "structure": {"cell": {"a": 3.908, "b": 4.016, "c": 14.586}, "sites": [["Ti", "2a", 0, 0, 0], ["Ti", "4j", 0.5, 0, 0.3661], ["Cu", "4i", 0, 0, 0.2471], ["Zn", "2c", 0.5, 0.5, 0], ["Zn", "4j", 0.5, 0, 0.1385]], "relaxed_in": "r²SCAN", "starting_structure": "a calculated one from the Alexandria database"}, "ground_state": {"method": "r²SCAN", "program": "dft", "energy_above_hull_meV_per_atom": 34, "magnetic_order": "antiferromagnetic"}, "notes_on_the_results": {"notes": ["By Löwdin's projections, Cu's d orbitals hold 9.71 electrons, and dxy + dx²−y² − (dxz + dyz)/2 − dz² is 0.00, with z along the axis of Vzz. These counts move charge from anions to cations, so they compare only between sites with like neighbours, and to about 0.03 electron. A positive imbalance makes Vzz more positive, but uneven p orbitals, which aren't counted, often outweigh it.", "At Ti1, Ti2, Zn1 and Zn2, a coarser mesh of k-points may change the gradient by up to a quarter, or by 0.04 × 10²¹ V/m² where it is small."]}, "run_times": {"this_property": ["r²SCAN single point with electric field gradients, 2 runs (16 atoms, spin-polarised): 53 s (432 k-points) and 2.6 min (960 k-points) on 16 vCPUs.", "r²SCAN single point (16 atoms, 400 k-points, spin-polarised): 60 s on 16 vCPUs (AMD EPYC).", "Together these used 71 vCPU-minutes."]}}